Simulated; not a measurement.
{"formula": "Cs2ZnCrS4", "space_group": "Fddd", "property": "band gap", "method": {"name": "HSE06, without phonons or spin–orbit coupling", "program": "dft", "known_error": "In our tests on 44 magnetic insulators of 3d metals, HSE06 missed the measured gap, mostly an edge of absorption, by 0.7 eV on average, and was usually too wide."}, "notes": ["Whether the gap is direct is judged in the zone of the magnetic cell, which is twice as large as the crystal's primitive cell and folds its bands.", "HSE06 can open a false gap in a magnetic chalcogenide, pnictide or intermetallic compound of V, Cr, Fe, Co or Ni that is really a metal, or make a real gap far too wide: in one of our tests three times the measured one.", "The remaining notes are on the crystal's structure and ground state.", "r²SCAN+rVV10 can choose the wrong magnetic order, or give one to a crystal that really has none."], "structure": {"origin_choice": 2, "cell": {"a": 5.703, "b": 13.587, "c": 24.264}, "sites": [["Cs", "16g", 0.125, 0.125, 0.3011], ["Zn", "8a", 0.125, 0.125, 0.125], ["Cr", "8b", 0.125, 0.125, 0.625], ["S", "32h", 0.1072, 0.2834, 0.8244]], "relaxed_in": "r²SCAN+rVV10", "starting_structure": "a calculated one from the Alexandria database"}, "values": {"band_gap_eV": 2.43, "gap_type": "indirect, but nearly direct", "least_direct_gap_eV": 2.45}, "ground_state": {"method": "r²SCAN+rVV10", "program": "dft", "energy_above_hull_meV_per_atom": 38, "band_gap_eV": 1.32, "magnetic_order": "antiferromagnetic"}, "run_times": {"this_property": ["HSE06 single point with band energies (32 atoms, 6 k-points, bands at 7 k-points, spin-polarised): 2.3 min on 32 vCPUs (Intel Xeon)."]}}